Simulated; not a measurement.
{"formula": "Th2S5", "space_group": "Pbcn", "property": "point defect", "of": {"defect": "P on S's site", "site": ["S", "8d", 0.0978, 0.3986, 0.1506]}, "method": {"name": "r²SCAN supercell at one k-point, searched from several starting structures in PBEsol, corrected for its size, and set against HSE06's band edges", "program": "VASP 6.6.1, with our DFT code for the band edges and the permittivity, and pydefect 0.10.1 for the correction", "known_error": "Twenty-four acceptors' levels were 0.26 eV from measured ones on average, and mostly too deep; formation energies were 0.5 eV off for Schottky and Frenkel pairs, nearly all in halides, and a like calculation of neutral oxygen vacancies was 0.8 eV off."}, "notes": ["The remaining notes are on the crystal's structure and ground state.", "The gap in r²SCAN is typically 20 to 30% too narrow, by our tests."], "caution": "Some of these results are doubtful; see the notes after them.", "structure": {"cell": {"a": 7.646, "b": 10.226, "c": 7.686}, "sites": [["Th", "8d", 0.2325, 0.1461, 0.0203], ["S", "4c", 0, 0.7517, 0.25], ["S", "8d", 0.0978, 0.3986, 0.1506], ["S", "8d", 0.1381, 0.1082, 0.389]], "relaxed_in": "r²SCAN", "starting_structure": "a calculated one from the Materials Project"}, "values": {"host_band_gap_eV": 2.74, "stable_charges": null, "transition_levels": [{"charges": "+3/+1", "above_valence_band_eV": null, "below_conduction_band_eV": null}, {"charges": "+1/0", "above_valence_band_eV": null, "below_conduction_band_eV": null}, {"charges": "0/-1", "above_valence_band_eV": 0.52, "below_conduction_band_eV": 2.21}], "formation_energy_with_fermi_level_at_valence_band_top_eV": {"+3": 1.01, "+2": 1.58, "+1": null, "0": 2.44, "-1": 2.97}, "formation_energy_with_fermi_level_in_mid_gap_eV": 1.6, "growth_for_these_energies": {"favours_the_defect": "most", "chemical_potentials_from_elements_at_0_K_eV": {"P": -0.77, "S": -0.15}, "in_equilibrium_with": ["solid ThS₂ from Alexandria", "solid ThP₂S₇ (structure by analogy)"]}, "unpaired_electrons": {"+3": 0, "+1": 0, "0": 1, "-1": 0}, "capture_of_a_carrier": {"charge_before": 0, "captures": "electron", "zero_phonon_line_eV": 2.21, "relaxation_energy_eV": 0.46, "mean_phonon_energy_meV": 22, "huang_rhys_factor": 21.2, "classical_barrier_to_nonradiative_capture_eV": 1.65, "emission_peak_if_radiative_eV": 1.75, "emission_width_at_300_K_eV": 0.38}}, "ground_state": {"method": "r²SCAN", "program": "our DFT code", "energy_above_hull_meV_per_atom": 0, "magnetic_order": "none"}, "notes_on_the_results": {"notes": ["Charges from +3 to −1 were calculated, in a supercell of 56 atoms whose images lie 10.8 Å apart. There, at one mean-value k-point, away from Γ, VASP relaxed 18 defect structures with PBEsol, and then, with r²SCAN, the best at each charge that the defect held. A relaxation stops, often at its first step in the second functional, once it is predicted to gain under 4 meV more in the first or 8 meV in the second, and that gain is counted. One that runs out of steps may have up to 50 meV left. The size correction (after Kumagai and Oba) uses a static permittivity of 18 to 33 by axis. Of three sites it is on the one that is lowest at a charge of −1, by 0.21 and 1.28 eV in PBEsol. Its other charges were started only there, and on another site its levels may differ.", "Aligned by the mean electrostatic potential, HSE06's valence-band top lies 0.29 eV below r²SCAN's, and its conduction-band bottom 0.33 eV above r²SCAN's, whose gap is 2.11 eV with the supercell's settings. These values leave out spin–orbit coupling, which widens the ground state's gap by 0.02 eV. Unless it is said below, a deep level stays put while those edges move, so its depth changes by that edge's shift.", "At a charge of −1, it has 1 S at 2.16 Å, where S had 1 S at 2.14 Å. At a charge of 0, with one unpaired electron and 40% of the atoms' spin on one P, it has 1 S at 2.13 Å, where S had 1 S at 2.14 Å. At a charge of +3, it has 2 S at 2.13 Å, where S had 1 S at 2.14 Å, and lies 0.6 Å off the site, and one S atom has moved 0.7 Å towards the defect's site.", "At a charge of +1 it or the atoms near it can rearrange, but the best such structure that was found misses being stable by 0.20 eV where it comes nearest: it has 2 S at 2.18 to 2.36 Å, where S had 1 S at 2.14 Å, and lies 0.6 Å off the site.", "At a charge of 0 the defect can capture an electron from the conduction-band bottom, which frees 2.21 eV. The atoms then move, by 3.8 amu^½ Å in mass-weighted distance, and give 0.46 eV to phonons, so the emission peaks at 1.75 eV. Of that relaxation, 0.14 eV is the correction for the cell's size, mostly for the ions' polarisation beyond it. The motion and its forces are only those within the cell. By the forces that set off that motion, the phonons' mean energy is 22 meV, and so the Huang–Rhys factor is 21. That makes the band 0.24 eV wide at half its height in the cold, and 0.38 eV at 300 K. The two states' parabolas cross 1.6 eV up, which is the classical barrier to capture without light. Any error in HSE06's gap passes into these energies. Stiff modes rule the phonons' mean energy, so the Huang–Rhys factor is a lower bound. In our tests in GaN, this method's emission peaks were 0.15 to 0.9 eV too low.", "Much of the conduction-band bottom lies on Th, whose 5f levels r²SCAN misplaces, so the defect's levels are less sure than usual.", "The closed shell at a charge of +1 came out unstable beside a stable open one, from whose structure it wasn't started. So a lower form or spin of it may have been missed, and its energy and levels aren't settled.", "These numbers aren't settled, and are only for information. The charges that came out stable are +3, 0 and −1. With the Fermi level at the valence-band top, the formation energy came out at 2.17 eV at a charge of +1. Counted from the valence-band top, the runs put the level (+3/0) at 0.48 eV.", "Only the nearest neighbours are listed, so longer bonds may be left out. HSE06 often makes so wide a gap too narrow, by a few tenths of an eV or, in the widest, by over 2 eV, so levels may lie further from one edge or both than is given, and one just inside the true gap may be missed. The edges' error also passes into the formation energies of charged states, and of those with a shallow or localised carrier."]}, "run_times": {"this_property": ["Our DFT code, r²SCAN single point (28 atoms, 3×3×3 k-mesh): 25 s on 4 vCPUs (Intel Xeon).", "Our DFT code, HSE06 single point with band energies (28 atoms, 3×3×3 k-mesh, bands at 5 k-points): 3.5 min on 32 vCPUs (AMD EPYC).", "Our DFT code, r²SCAN single point with band energies (28 atoms, 32 k-points, bands at 4 k-points): 40 s on 4 vCPUs (Intel Xeon).", "Our DFT code, r²SCAN DFPT Γ-point phonons, permittivity and Born charges with their ground state (28 atoms, 36 k-points, 100-point k-mesh for the density and further k-points of its own for the field's response): 7.6 min on 16 vCPUs (Intel Xeon).", "pydefect, finite-size charge corrections, 37 runs: 1 to 4 s each on 4 vCPUs, summing to 84 s.", "Its runs, timed or not, include those on the perfect crystal, and any on an element, but not those behind its hull of competing phases."]}}